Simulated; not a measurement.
{"formula": "EuSnSbO6", "space_group": "P312", "property": "magnetic ground state among collinear orders", "method": {"name": "r²SCAN", "program": "dft", "known_error": "On compounds whose moments are Eu's in our tests, it told rightly whether a magnet has a net moment or is an antiferromagnet in 40 of 65, gave a net moment to 25 of the 51 antiferromagnets, and gave moments to all 6 that have no magnetic order. Its competing phases and elements may have used any of our builds. Put on one zero, their energies agreed within 0.13 meV per atom in nine of ten, but about one magnetic run in fifty ended in another state."}, "notes": ["The moments are spins alone, and a site's is that within a sphere whose radius is about 0.4 of its atom's shortest bond.", "The values with spin–orbit coupling rest on a further run, with no atom moved and the spins started along c. All the others leave it out.", "r²SCAN puts Eu's filled 4f levels too high, which narrows the gap of a compound of divalent Eu or closes it, and its volume can be 5% too small. It also binds trivalent Eu too weakly, by about 0.6 eV for each Eu atom beyond its usual error, in our test against measurement.", "Beside the open 4f shell of trivalent Ce, Eu or Yb, the gap in r²SCAN usually opens at the 4f levels, and was 4 to 8 times too narrow in our tests on five oxides."], "caution": "Some of these results are doubtful; see the notes after them.", "structure": {"cell": {"a": 5.314, "c": 4.981}, "sites": [["Eu", "1a", 0, 0, 0], ["Sn", "1d", "1/3", "2/3", 0.5], ["Sb", "1f", "2/3", "1/3", 0.5], ["O", "6l", 0.3659, 0.0105, 0.2788]], "relaxed_in": "r²SCAN", "starting_structure": "a calculated one, made by putting other elements into a structure from the Materials Project or the Crystallography Open Database and relaxing it with the learned potential PET-OMat"}, "values": {"magnetic_order": "ferromagnetic", "kind_of_order_is_decided_in_this_method": false, "net_moment_μB_per_formula_unit": 6.0, "magnetisation_T": 0.57, "site_moments_μB": {"Eu": 5.97}, "with_spin_orbit": {"sizes_of_spin_moments_μB": {"Eu": 5.94}, "net_spin_moment_μB_per_formula_unit": 5.98}, "without_it_on_the_same_k_points": {"sizes_of_spin_moments_μB": {"Eu": 5.97}, "net_spin_moment_μB_per_formula_unit": 6.0}, "list_of_orders_from_another_structure_or_filling": [{"order": "parallel spins", "energy_meV_per_magnetic_atom": 0}, {"order": "spins opposed in all of the Eu–Eu pairs at 4.98 Å, none at 5.29 Å and all at 5.32 Å", "energy_meV_per_magnetic_atom": 0.9}, {"order": "spins opposed in none of the Eu–Eu pairs at 4.98 Å, all at 5.29 Å and half at 5.32 Å", "energy_meV_per_magnetic_atom": 1.3}, {"order": "spins opposed in none of the Eu–Eu pairs at 4.98 Å, none at 5.29 Å and all at 5.32 Å", "energy_meV_per_magnetic_atom": 1.5}]}, "ground_state": {"method": "r²SCAN", "program": "dft", "energy_above_hull_meV_per_atom": 28}, "notes_on_the_results": {"notes": ["By their coarse meshes of k-points, the list's energies can be several meV off.", "The runs in the list of orders had another structure, spin state or filling of the orbitals than the ground state, so their energies don't measure the coupling of its spins.", "Its Eu has a moment of about 6 μB, which marks it as trivalent, or nearly so. The real trivalent ion has no moment in its ground state, since its orbital moment, which is left out here, cancels its spin. r²SCAN also puts its one empty majority-spin 4f level at or just above the Fermi level, which closes any real gap or makes it far too narrow.", "The magnetic order is undecided, since the lowest states are too close to rank with confidence. One of them has opposed spins and no net moment, and the values are for another.", "This is the lowest state found from 12 collinear starts. The list's distances and energies, per Eu, are from rougher runs with fewer k-points, on one structure close to the final one. With the two compared states relaxed and with the full k-points, the best other state (spins opposed in half of the pairs at 4.98 Å, half at 5.29 Å and 3/4 at 5.32 Å) lies 0.7 meV per Eu higher. In the rougher runs, an opposed order at +1.7 meV per Eu has a gap in r²SCAN that is 0.14 eV wider than parallel spins'. The list leaves out further states, from +1.7 up.", "Parallel spins gain 182 meV per Eu on leaving the crystal's symmetry, under which the electrons share a degenerate level's orbitals equally. That comes from filling some of those orbitals rather than others, together with the distortion, and mostly from the filling if the atoms hardly move.", "Spin–orbit coupling, which the search of orders leaves out, splits an f shell's levels by itself, so the real crystal may gain nothing by distorting.", "A distortion to a lower symmetry strains the crystal by up to 0.6% and shifts atoms by up to 0.01 Å, which is averaged out in the structure that is given."]}}